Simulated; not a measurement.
{"formula": "Ta4Nb3Cr", "space_group": "P4/mmm", "property": "electric field gradients and quadrupole couplings", "method": {"name": "r²SCAN", "program": "dft", "known_error": "In our tests on 74 crystals, none a known magnet or with a U, 83 quadrupole couplings lay typically 10% from the measured ones, but small ones can be far off, and in four salts with nearly degenerate d orbitals Fe's Mössbauer splittings were mostly 1.6 to 3 times too large."}, "notes": ["The gradients are for atoms at rest. Vzz is the tensor's principal value of largest size. A coupling is the size of eQVzz/h, for the isotope's tabulated quadrupole moment Q (Stone, IAEA, INDC(NDS)-0833, 2021). A site's number counts its element's sites in the structure's order.", "Spin–orbit coupling is left out, which can move the gradients at and beside Ta. In our tests it moved some heavy elements' by next to nothing, and Bi's in Bi₂Se₃ by over half.", "The gradients are those of the magnetic state, whose order, uneven filling of the orbitals or slight distortion can give a site a gradient or an asymmetry that the structure's symmetry forbids. Where it makes a site's atoms differ, the largest is given. An NQR line leaves out the hyperfine field of that order, which would split it.", "The remaining notes are on the crystal's structure and ground state.", "r²SCAN puts the magnetic metals Cr, Fe and Co too low in energy beside many of their compounds, so one that has been made can seem unstable, most of all where that element is among its competing phases.", "r²SCAN can give a metal moments that are too large, or that the real one lacks, and can choose the wrong order."], "caution": "Some of these results are doubtful; see the notes after them.", "structure": {"cell": {"a": 3.239, "c": 13.161}, "sites": [["Ta", "2g", 0, 0, 0.1293], ["Ta", "2g", 0, 0, 0.3865], ["Nb", "1c", 0.5, 0.5, 0], ["Nb", "2h", 0.5, 0.5, 0.2561], ["Cr", "1d", 0.5, 0.5, 0.5]], "relaxed_in": "r²SCAN", "starting_structure": "a calculated one from the Alexandria database"}, "values": {"sites": {"Ta1": {"Vzz_1e21_V_per_m2": 5.07, "asymmetry": 0.0, "isotope": "181Ta", "quadrupole_coupling_size_MHz": 389, "highest_NQR_line_MHz": 83.3}, "Ta2": {"Vzz_1e21_V_per_m2": 0.03}, "Nb1": {"Vzz_1e21_V_per_m2": 0.22, "asymmetry": 0.0, "Vzz_axis": "along c", "isotope": "93Nb", "quadrupole_coupling_size_MHz": 1.7, "highest_NQR_line_MHz": 0.283}, "Nb2": {"Vzz_1e21_V_per_m2": -0.11, "asymmetry": 0.0, "Vzz_axis": "along c", "isotope": "93Nb", "quadrupole_coupling_size_MHz": 0.821, "highest_NQR_line_MHz": 0.137}, "Cr": {"Vzz_1e21_V_per_m2": -1.45, "asymmetry": 0.0, "isotope": "53Cr", "quadrupole_coupling_size_MHz": 5.27, "highest_NQR_line_MHz": 2.63}}}, "ground_state": {"method": "r²SCAN", "program": "dft", "energy_above_hull_meV_per_atom": 60, "magnetic_order": "antiferromagnetic", "kind_of_order_is_decided_in_this_method": false}, "notes_on_the_results": {"notes": ["At Nb1, a coarser mesh of k-points changes the gradient by 22%.", "At Nb2, a coarser mesh of k-points changes the gradient by 14%.", "By Löwdin's projections, Nb1's d orbitals hold 4.41 electrons, and dxy + dx²−y² − (dxz + dyz)/2 − dz² is −0.01, with z along the axis of Vzz; Nb2's d orbitals hold 4.45 electrons, and dxy + dx²−y² − (dxz + dyz)/2 − dz² is 0.00, with z along the axis of Vzz. These counts move charge from anions to cations, so they compare only between sites with like neighbours, and to about 0.03 electron. A positive imbalance makes Vzz more positive, but uneven p orbitals, which aren't counted, often outweigh it.", "At Ta1, Ta2 and Cr, a coarser mesh of k-points may change the gradient by up to a quarter, or by 0.04 × 10²¹ V/m² where it is small.", "At Ta2 the asymmetry comes out as 0.00, and 181Ta's coupling and highest NQR line as 2.61 and 0.558 MHz. Only Vzz is given as a value, and it shows only that the gradient is near zero, since in a metal so small a one may be mostly the k-mesh's noise.", "The remaining notes are on the crystal's structure and ground state.", "The magnetic order is undecided, since the lowest states are too close to rank with confidence."]}, "run_times": {"this_property": ["r²SCAN single point with electric field gradients, 2 runs (16 atoms, spin-polarised): 31 s (324 k-points) and 57 s (784 k-points) on 16 vCPUs (AMD EPYC).", "r²SCAN single point (16 atoms, 324 k-points, spin-polarised): 40 s on 16 vCPUs (AMD EPYC).", "Together these used 34 vCPU-minutes."]}}